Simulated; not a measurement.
{"formula": "Sc8RuGa2", "space_group": "C2/m", "property": "orbital make-up of the electronic states", "method": {"name": "r²SCAN, with Löwdin's projections of the states", "program": "our DFT code", "known_error": "In our tests on 61 crystals, our DFT code and VASP agreed within 0.05 eV on a centre and 1 point on a share nine times in ten, but another choice of orbitals often changes a share by 10 to 60% of itself, and typically moves a centre by 0.1 eV, or by 0.3 for an early metal's d and 0.7 for a metal's p."}, "notes": ["Our DFT code projects the states on free atoms' orbitals, made orthogonal by Löwdin's method, and our own script averages over energy, so counts and shares are approximate.", "A shell's centre is the mean energy of the middle 80% of its filled states, over all its element's atoms, and its marks are the means around their 10% and 90% points. Its count includes its share of the bonds, so a formally empty shell has one too.", "Energies are from the Fermi level, and states are counted down to −12 eV, or −17 for Sc 3d, Ga 4s and Ga 4p. A shell may have gaps between its marks, so its centre is a mean and needn't be a level. Weight in a distant band can pull a mark far out, and the centre too.", "Densities of states are of both spins, and are converged to about 5%, except beside narrow peaks and in dips. Those at the Fermi level are averaged over about 0.1 eV, so beside a steep edge they take in its tail.", "The rest of the states lies in shells that aren't named, such as most elements' outer s, or in no orbital, as between the atoms. Most metals' empty p shells aren't projected on, so their neighbours' counts and shares take in part of that weight.", "The d shell of Sc is wide enough to take in part of the neighbours' states, so its weight in the filled states and at the Fermi level can be too high."], "caution": "The crystal's structure or ground state is in some doubt; see the notes after the results.", "structure": {"cell": {"a": 16.017, "b": 4.866, "c": 6.464, "beta": 113.22}, "sites": [["Sc", "4i", 0.0975, 0, 0.4267], ["Sc", "4i", 0.1545, 0, 0.9426], ["Sc", "4i", 0.3054, 0, 0.7277], ["Sc", "4i", 0.4849, 0, 0.2206], ["Ru", "2a", 0, 0, 0], ["Ga", "4i", 0.3238, 0, 0.3138]], "relaxed_in": "r²SCAN", "starting_structure": "a calculated one from the Alexandria database"}, "values": {"filled_shells": {"Sc 3d": {"electrons_per_atom": 1.8, "centre_eV": -1.46, "lower_mark_eV": -3.4, "upper_mark_eV": -0.2}, "Ru 4d": {"electrons_per_atom": 7.5, "centre_eV": -2.47, "lower_mark_eV": -3.0, "upper_mark_eV": -1.8}, "Ga 4s": {"electrons_per_atom": 1.3, "centre_eV": -6.64, "lower_mark_eV": -7.4, "upper_mark_eV": -4.3}, "Ga 4p": {"electrons_per_atom": 2.9, "centre_eV": -2.09, "lower_mark_eV": -3.7, "upper_mark_eV": -1.0}}, "states_at_the_fermi_level_per_eV_per_atom": 0.7, "mean_states_per_eV_per_atom_in_ranges_from_the_fermi_level": {"−1.5 to 0 eV": 0.72, "−0.3 to 0 eV": 0.7, "0 to 0.3 eV": 0.88, "0 to 1.5 eV": 1.2}, "shares_at_the_fermi_level_percent": {"Sc 3d": 82, "Ga 4p": 5, "Ru 4d": 2, "the rest": 11}, "states_at_the_fermi_level_per_eV_per_atom_of_its_element": {"Sc 3d": 0.79, "Ru 4d": 0.15, "Ga 4s": 0.013, "Ga 4p": 0.18}}, "ground_state": {"method": "r²SCAN", "program": "our DFT code", "energy_above_hull_meV_per_atom": 36, "magnetic_order": "ferromagnetic", "kind_of_order_is_decided_in_this_method": false}, "notes_on_the_results": {"notes": ["Within 1.5 eV of the Fermi level the density of states, per eV and atom and averaged over about 0.1 eV, is highest (1.48) at +0.90 eV. Within 1.5 eV of the Fermi level it is lowest (0.57) at −0.40 eV.", "The remaining notes are on the crystal's structure and ground state.", "The magnetic order is undecided, since the lowest states are too close to rank with confidence. DFT often gives a metal weak moments that the real one lacks, so this one's may not be real."]}, "run_times": {"this_property": ["Our DFT code, r²SCAN single point with density of states (11 atoms, 384 k-points, 2,156-point k-mesh for the density of states, spin-polarised): 2.6 min on 16 vCPUs (AMD EPYC)."]}}